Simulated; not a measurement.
{"material": "amorphous In₂Ti₂O₇ on Ge₇Sn", "family": "amorphous insulators on silicon, germanium and other cubic channels", "design": {"channel": "Ge7Sn", "host": "In", "guest": "Ti", "share": 0.5, "nitrogen": 0}, "what": "one periodic stack of amorphous In₂Ti₂O₇ and Ge₇Sn(001), with two interfaces", "formula": "In26Sn12Ti26Ge76O107", "method": "A stack is periodic, with two abrupt interfaces on Ge₇Sn(001), and has no native oxide, interlayer, hydrogen or fixed charge. The insulator has just enough extra anions to take the electrons of the faces' cut bonds. The channel is an unstrained, ordered cell of eight atoms, and not a random alloy. The insulator was melted and quenched between the faces by the learned potential PET-MAD, with every mass set to 25 u, under restraints that keep the channel whole, its back bonds free of anions, the anions apart and the film unpolarised. Then r²SCAN relaxed it for up to about eight steps at one k-point, with the channel's inner planes held, and lined up the two sides by the potentials at their atoms. The insulator's edges are medians over 6 cells of the glass alone, which PET-MAD quenched and r²SCAN relaxed. They are from PBE0 with 1/ε∞ of exact exchange, in one snapshot of PET-MAD's zero-point and 300 K vibrations. The channel's edges are HSE06's at r²SCAN's lattice, with the valence edge raised as spin–orbit coupling raises r²SCAN's. The code is our DFT code, but for the channel's lattice and spin–orbit shift and the glass's ε∞, which are VASP's.", "check_against_measurements": {"summary": "This method failed its check, against internal photoemission from one group on 12 channels and photoemission from seven groups on silicon. Between channels, a change in the insulator's conduction edge over the channel's valence edge was 0.68 eV off (root mean square), where 0.5 was allowed and predicting no change gives 0.70. A change of insulator was 0.69 eV off for electrons, against 0.64, and 0.87 for holes, against 0.92. Without silica, both were about twice as far off as predicting no change. Against internal photoemission, the conduction edges of insulators other than silica lay 0.5 eV too low on silicon, on average, and 0.5 eV too high on germanium. Barriers for holes were 0.7 eV too high on average, and Al₂O₃'s and HfO₂'s on silicon 0.9 to 2.3 eV too high. Nine of the alloy channels weren't compared, SiGe among them. The channel's gap, which the barrier for electrons subtracts, is unchecked, as are the density, the permittivity and the bonds.", "properties": {}}, "caveats": ["The potential feels no long-range field, and it sets where the ions near the interface end up, and so the interface's dipole. Melting eight pairs again in r²SCAN moved their mean barriers by up to 0.7 eV, and the standard errors leave that out.", "A stack has a gap if r²SCAN gives it over 0.3 eV at its one k-point. The others are averaged in, and the mean is unsound if they are the majority.", "By our own rule, a cell is partly crystallised if its cations' strongest Bragg peak is over half a perfect crystal's. Glassy ones have 0.15 to 0.4 of it, and some lie between.", "The hybrid's gaps of these glasses can miss those of real films by about 2 eV either way. Silica's is 9.9 eV against a measured 8.9 (Afanas'ev and Stesmans, 2000)."], "caution": "Some of these results are doubtful; see the notes after them.", "this_stack": {"electron_barrier_ev": 1.343, "hole_barrier_ev": 3.039, "r2scan_gap_at_one_k_point_ev": 0.533}, "mean_of_all_stacks": {"electron_barrier_ev": 0.97, "hole_barrier_ev": 3.413, "percent_with_a_gap": 90.0}, "partly_crystallised": false, "strongest_bragg_peak_of_the_cations": 0.198, "mean_atom_of_the_channel_faces": {"bonds_to_insulator_anions": 2.0, "bonds_to_insulator_cations": 0.0, "bonds_along_the_face": 0.0, "share_with_under_four_bonds": 0.0}, "largest_force_left_ev_angstrom": 0.122, "quench_ps": 14.7, "structure_from_learned_potential": {"lattice_angstrom": [[11.592, 0.0, 0.0], [0.0, 11.592, 0.0], [0.0, 0.0, 33.377]], "sites_fractional": [["Ge", 0.0244, 0.9991, 0.4323], ["Ge", 0.2135, 0.2141, 0.4368], ["Ge", 0.0222, 0.5011, 0.4415], ["Ge", 0.2101, 0.7259, 0.4393], ["Ge", 0.5248, 0.0308, 0.4399], ["Ge", 0.7278, 0.2455, 0.4367], ["Ge", 0.5356, 0.5135, 0.4467], ["Ge", 0.7284, 0.7396, 0.4445], ["Ge", 0.1244, 0.3696, 0.3941], ["Sn", 0.374, 0.1244, 0.391], ["Ge", 0.1278, 0.8654, 0.3889], ["Sn", 0.3768, 0.6186, 0.4006], ["Ge", 0.6232, 0.3827, 0.3933], ["Sn", 0.8756, 0.1256, 0.3941], ["Ge", 0.6241, 0.8773, 0.3975], ["Sn", 0.8758, 0.6243, 0.3979], ["Ge", 0.002, 0.2552, 0.3482], ["Ge", 0.2474, 0.992, 0.3466], ["Ge", 0.9983, 0.7494, 0.3478], ["Ge", 0.25, 0.494, 0.3506], ["Ge", 0.5041, 0.2584, 0.348], ["Ge", 0.745, 0.9943, 0.3496], ["Ge", 0.5004, 0.7531, 0.3519], ["Ge", 0.7492, 0.4994, 0.3492], ["Ge", 0.125, 0.125, 0.3053], ["Ge", 0.375, 0.375, 0.3053], ["Ge", 0.125, 0.625, 0.3053], ["Ge", 0.375, 0.875, 0.3053], ["Ge", 0.625, 0.125, 0.3053], ["Ge", 0.875, 0.375, 0.3053], ["Ge", 0.625, 0.625, 0.3053], ["Ge", 0.875, 0.875, 0.3053], ["Ge", 0.0041, 0.9959, 0.2634], ["Ge", 0.2459, 0.2541, 0.2634], ["Ge", 0.0041, 0.4959, 0.2634], ["Ge", 0.2459, 0.7541, 0.2634], ["Ge", 0.5041, 0.9959, 0.2634], ["Ge", 0.7459, 0.2541, 0.2634], ["Ge", 0.5041, 0.4959, 0.2634], ["Ge", 0.7459, 0.7541, 0.2634], ["Ge", 0.125, 0.375, 0.2185], ["Sn", 0.375, 0.125, 0.2185], ["Ge", 0.125, 0.875, 0.2185], ["Sn", 0.375, 0.625, 0.2185], ["Ge", 0.625, 0.375, 0.2185], ["Sn", 0.875, 0.125, 0.2185], ["Ge", 0.625, 0.875, 0.2185], ["Sn", 0.875, 0.625, 0.2185], ["Ge", 0.0041, 0.2541, 0.1737], ["Ge", 0.2459, 0.9959, 0.1737], ["Ge", 0.0041, 0.7541, 0.1737], ["Ge", 0.2459, 0.4959, 0.1737], ["Ge", 0.5041, 0.2541, 0.1737], ["Ge", 0.7459, 0.9959, 0.1737], ["Ge", 0.5041, 0.7541, 0.1737], ["Ge", 0.7459, 0.4959, 0.1737], ["Ge", 0.125, 0.125, 0.1317], ["Ge", 0.375, 0.375, 0.1317], ["Ge", 0.125, 0.625, 0.1317], ["Ge", 0.375, 0.875, 0.1317], ["Ge", 0.625, 0.125, 0.1317], ["Ge", 0.875, 0.375, 0.1317], ["Ge", 0.625, 0.625, 0.1317], ["Ge", 0.875, 0.875, 0.1317], ["Ge", 0.9979, 0.9997, 0.0872], ["Ge", 0.2543, 0.2475, 0.0893], ["Ge", 0.0006, 0.4988, 0.0894], ["Ge", 0.2507, 0.7567, 0.0878], ["Ge", 0.4993, 0.9972, 0.0871], ["Ge", 0.7435, 0.2596, 0.0878], ["Ge", 0.5016, 0.4984, 0.0867], ["Ge", 0.7523, 0.7534, 0.0886], ["Ge", 0.135, 0.3799, 0.0511], ["Sn", 0.3732, 0.1239, 0.0369], ["Ge", 0.1226, 0.8755, 0.0435], ["Sn", 0.3877, 0.6392, 0.0397], ["Ge", 0.6214, 0.3768, 0.0397], ["Sn", 0.8742, 0.1393, 0.041], ["Ge", 0.6304, 0.8762, 0.0461], ["Sn", 0.8778, 0.6257, 0.0398], ["Ge", 0.0333, 0.2601, 0.0024], ["Ge", 0.203, 0.0234, 0.9943], ["Ge", 0.0449, 0.723, 0.9969], ["Ge", 0.2375, 0.5076, 0.0046], ["Ge", 0.5207, 0.2383, 0.9903], ["Ge", 0.7179, 0.0239, 0.0009], ["Ge", 0.5467, 0.7447, 0.9949], ["Ge", 0.7277, 0.5168, 0.9941], ["O", 0.1225, 0.0996, 0.455], ["O", 0.3833, 0.8421, 0.7356], ["Ti", 0.2632, 0.065, 0.8967], ["Ti", 0.9165, 0.408, 0.9218], ["O", 0.0108, 0.0777, 0.7403], ["O", 0.819, 0.8197, 0.7391], ["O", 0.5315, 0.1856, 0.8434], ["O", 0.9184, 0.4309, 0.6065], ["In", 0.4372, 0.7278, 0.5899], ["O", 0.8462, 0.5847, 0.5427], ["O", 0.5463, 0.5875, 0.5606], ["O", 0.5433, 0.0203, 0.7124], ["O", 0.7546, 0.3147, 0.564], ["O", 0.4988, 0.2158, 0.7568], ["Ti", 0.2034, 0.8117, 0.7421], ["O", 0.7765, 0.6549, 0.6158], ["In", 0.4766, 0.831, 0.8977], ["Ti", 0.6935, 0.6129, 0.6589], ["O", 0.7545, 0.2951, 0.8266], ["In", 0.8641, 0.1698, 0.7602], ["O", 0.7878, 0.4561, 0.9498], ["O", 0.2119, 0.9705, 0.9427], ["Ti", 0.1758, 0.8158, 0.9164], ["Ti", 0.8223, 0.0685, 0.6564], ["Ti", 0.5026, 0.4122, 0.6603], ["O", 0.7343, 0.0938, 0.8049], ["O", 0.6424, 0.9206, 0.8791], ["O", 0.6995, 0.9571, 0.6485], ["Ti", 0.2218, 0.5066, 0.5814], ["O", 0.2825, 0.2618, 0.4801], ["O", 0.7578, 0.3002, 0.4852], ["O", 0.2385, 0.799, 0.4834], ["O", 0.566, 0.6763, 0.8862], ["O", 0.7563, 0.7665, 0.8201], ["Ti", 0.8839, 0.7518, 0.7884], ["Ti", 0.5994, 0.1688, 0.7148], ["O", 0.282, 0.7004, 0.7835], ["In", 0.1191, 0.1001, 0.6879], ["O", 0.7101, 0.2607, 0.7448], ["O", 0.4059, 0.0385, 0.6371], ["In", 0.4853, 0.181, 0.6049], ["O", 0.0522, 0.7891, 0.9495], ["In", 0.3083, 0.3812, 0.9098], ["O", 0.4141, 0.0123, 0.895], ["O", 0.5229, 0.8446, 0.9576], ["O", 0.7593, 0.7924, 0.4931], ["O", 0.1438, 0.529, 0.7892], ["O", 0.635, 0.6248, 0.4608], ["O", 0.6407, 0.6329, 0.9754], ["Ti", 0.073, 0.5458, 0.8469], ["O", 0.4573, 0.0102, 0.486], ["In", 0.3317, 0.2858, 0.7391], ["O", 0.2838, 0.1354, 0.712], ["O", 0.9703, 0.5265, 0.8905], ["O", 0.3398, 0.0987, 0.5682], ["Ti", 0.2442, 0.7946, 0.8294], ["O", 0.3683, 0.4512, 0.7613], ["O", 0.6929, 0.4318, 0.6484], ["O", 0.3112, 0.6129, 0.6072], ["O", 0.5871, 0.8201, 0.5825], ["Ti", 0.5448, 0.5376, 0.8565], ["O", 0.1532, 0.682, 0.858], ["O", 0.7118, 0.5163, 0.7702], ["O", 0.9026, 0.0231, 0.873], ["Ti", 0.4599, 0.7605, 0.7815], ["Ti", 0.6033, 0.2505, 0.8041], ["O", 0.8433, 0.8074, 0.9031], ["O", 0.121, 0.5345, 0.6373], ["O", 0.0554, 0.7596, 0.7418], ["In", 0.3721, 0.9863, 0.6967], ["In", 0.8492, 0.4194, 0.5221], ["O", 0.489, 0.3667, 0.6054], ["O", 0.6212, 0.0773, 0.5786], ["O", 0.9632, 0.9923, 0.668], ["In", 0.1924, 0.7026, 0.6481], ["O", 0.1591, 0.4586, 0.7188], ["Ti", 0.2987, 0.9782, 0.601], ["Ti", 0.6965, 0.9431, 0.5939], ["O", 0.5536, 0.4028, 0.8109], ["O", 0.7996, 0.0434, 0.5151], ["O", 0.2212, 0.3665, 0.6053], ["Ti", 0.0667, 0.3984, 0.7611], ["In", 0.999, 0.926, 0.6057], ["In", 0.6812, 0.9319, 0.8179], ["O", 0.7624, 0.0667, 0.7117], ["O", 0.6117, 0.1143, 0.9764], ["O", 0.9509, 0.8826, 0.8016], ["O", 0.9548, 0.9101, 0.4671], ["O", 0.1696, 0.4185, 0.8679], ["O", 0.1085, 0.6056, 0.5576], ["In", 0.9552, 0.6056, 0.5987], ["O", 0.186, 0.9218, 0.7027], ["In", 0.745, 0.6888, 0.8786], ["Ti", 0.868, 0.9089, 0.5146], ["O", 0.7138, 0.5199, 0.8637], ["In", 0.7635, 0.4195, 0.7177], ["O", 0.6242, 0.1432, 0.4576], ["O", 0.4328, 0.4704, 0.8816], ["In", 0.671, 0.8919, 0.7129], ["Ti", 0.7912, 0.9523, 0.9056], ["Ti", 0.2551, 0.5557, 0.7515], ["Ti", 0.5478, 0.5046, 0.7654], ["In", 0.0945, 0.2733, 0.8398], ["O", 0.0187, 0.8872, 0.5444], ["In", 0.7043, 0.6897, 0.5552], ["O", 0.2937, 0.4173, 0.9685], ["O", 0.9237, 0.3498, 0.7414], ["O", 0.9846, 0.419, 0.483], ["O", 0.619, 0.7498, 0.6803], ["O", 0.1143, 0.6163, 0.458], ["Ti", 0.4857, 0.4389, 0.5476], ["Ti", 0.7961, 0.3487, 0.617], ["In", 0.968, 0.9112, 0.7261], ["O", 0.5824, 0.8558, 0.7737], ["Ti", 0.186, 0.3924, 0.6585], ["O", 0.9591, 0.1627, 0.8165], ["Ti", 0.8284, 0.1759, 0.8575], ["O", 0.2564, 0.6693, 0.7068], ["O", 0.1644, 0.2857, 0.7755], ["O", 0.1866, 0.8958, 0.792], ["O", 0.1588, 0.0072, 0.622], ["O", 0.0092, 0.3531, 0.9609], ["In", 0.0479, 0.0018, 0.8306], ["O", 0.5157, 0.5707, 0.6519], ["O", 0.5128, 0.2545, 0.5397], ["O", 0.2808, 0.2048, 0.9127], ["O", 0.3492, 0.3805, 0.6779], ["O", 0.1353, 0.6044, 0.983], ["O", 0.495, 0.2731, 0.9396], ["O", 0.824, 0.2238, 0.6501], ["O", 0.5529, 0.2328, 0.668], ["O", 0.5665, 0.433, 0.7154], ["O", 0.1724, 0.1174, 0.8518], ["O", 0.9154, 0.2853, 0.8867], ["O", 0.2943, 0.8415, 0.5694], ["O", 0.5242, 0.4434, 0.493], ["In", 0.3835, 0.1539, 0.512], ["O", 0.1772, 0.9055, 0.8698], ["O", 0.3123, 0.7596, 0.9179], ["O", 0.8015, 0.8467, 0.5649], ["In", 0.5482, 0.1351, 0.9032], ["O", 0.8492, 0.0298, 0.602], ["O", 0.9912, 0.4087, 0.8161], ["In", 0.1533, 0.7706, 0.5354], ["O", 0.7257, 0.1279, 0.8957], ["O", 0.4008, 0.8202, 0.834], ["In", 0.4418, 0.7096, 0.6873], ["O", 0.038, 0.7573, 0.6231], ["O", 0.9348, 0.6203, 0.815], ["O", 0.3525, 0.8111, 0.6456], ["O", 0.5108, 0.6208, 0.8107], ["In", 0.8187, 0.4646, 0.8171], ["O", 0.3376, 0.4707, 0.544], ["O", 0.4834, 0.6417, 0.7421], ["O", 0.7998, 0.58, 0.6945], ["O", 0.1046, 0.27, 0.6707], ["O", 0.7897, 0.9654, 0.9598], ["In", 0.6806, 0.1774, 0.5275], ["O", 0.1115, 0.1416, 0.982]]}, "structure_after_r2scan": {"lattice_angstrom": [[11.592, 0.0, 0.0], [0.0, 11.592, 0.0], [0.0, 0.0, 33.377]], "sites_fractional": [["Ge", 0.0236, 0.0096, 0.4323], ["Ge", 0.2129, 0.2238, 0.4335], ["Ge", 0.0198, 0.5051, 0.4389], ["Ge", 0.2088, 0.7264, 0.4394], ["Ge", 0.5182, 0.0294, 0.4393], ["Ge", 0.7237, 0.2414, 0.4346], ["Ge", 0.5337, 0.5135, 0.4441], ["Ge", 0.7279, 0.7359, 0.4422], ["Ge", 0.1217, 0.3747, 0.3923], ["Sn", 0.3721, 0.1258, 0.3904], ["Ge", 0.1248, 0.8681, 0.3907], ["Sn", 0.3737, 0.6206, 0.4004], ["Ge", 0.6211, 0.3814, 0.3924], ["Sn", 0.8744, 0.1274, 0.3924], ["Ge", 0.6217, 0.8767, 0.3984], ["Sn", 0.8745, 0.6261, 0.3961], ["Ge", 0.002, 0.2567, 0.3469], ["Ge", 0.2466, 0.9908, 0.3466], ["Ge", 0.9999, 0.7519, 0.3472], ["Ge", 0.2502, 0.4948, 0.3493], ["Ge", 0.5029, 0.257, 0.347], ["Ge", 0.7433, 0.9929, 0.3492], ["Ge", 0.5003, 0.7532, 0.3513], ["Ge", 0.7481, 0.498, 0.3481], ["Ge", 0.125, 0.125, 0.3053], ["Ge", 0.375, 0.375, 0.3053], ["Ge", 0.125, 0.625, 0.3053], ["Ge", 0.375, 0.875, 0.3053], ["Ge", 0.625, 0.125, 0.3053], ["Ge", 0.875, 0.375, 0.3053], ["Ge", 0.625, 0.625, 0.3053], ["Ge", 0.875, 0.875, 0.3053], ["Ge", 0.0041, 0.9959, 0.2634], ["Ge", 0.2459, 0.2541, 0.2634], ["Ge", 0.0041, 0.4959, 0.2634], ["Ge", 0.2459, 0.7541, 0.2634], ["Ge", 0.5041, 0.9959, 0.2634], ["Ge", 0.7459, 0.2541, 0.2634], ["Ge", 0.5041, 0.4959, 0.2634], ["Ge", 0.7459, 0.7541, 0.2634], ["Ge", 0.125, 0.375, 0.2185], ["Sn", 0.375, 0.125, 0.2185], ["Ge", 0.125, 0.875, 0.2185], ["Sn", 0.375, 0.625, 0.2185], ["Ge", 0.625, 0.375, 0.2185], ["Sn", 0.875, 0.125, 0.2185], ["Ge", 0.625, 0.875, 0.2185], ["Sn", 0.875, 0.625, 0.2185], ["Ge", 0.0041, 0.2541, 0.1737], ["Ge", 0.2459, 0.9959, 0.1737], ["Ge", 0.0041, 0.7541, 0.1737], ["Ge", 0.2459, 0.4959, 0.1737], ["Ge", 0.5041, 0.2541, 0.1737], ["Ge", 0.7459, 0.9959, 0.1737], ["Ge", 0.5041, 0.7541, 0.1737], ["Ge", 0.7459, 0.4959, 0.1737], ["Ge", 0.125, 0.125, 0.1317], ["Ge", 0.375, 0.375, 0.1317], ["Ge", 0.125, 0.625, 0.1317], ["Ge", 0.375, 0.875, 0.1317], ["Ge", 0.625, 0.125, 0.1317], ["Ge", 0.875, 0.375, 0.1317], ["Ge", 0.625, 0.625, 0.1317], ["Ge", 0.875, 0.875, 0.1317], ["Ge", 0.9987, 0.9986, 0.088], ["Ge", 0.2528, 0.2482, 0.0898], ["Ge", 0.0006, 0.4971, 0.09], ["Ge", 0.2532, 0.7548, 0.0881], ["Ge", 0.5003, 0.9946, 0.0877], ["Ge", 0.7449, 0.2578, 0.0884], ["Ge", 0.5019, 0.4962, 0.0872], ["Ge", 0.7526, 0.7517, 0.0893], ["Ge", 0.1313, 0.3767, 0.0509], ["Sn", 0.3737, 0.123, 0.0381], ["Ge", 0.1229, 0.873, 0.0453], ["Sn", 0.3858, 0.6325, 0.0393], ["Ge", 0.6214, 0.3724, 0.0406], ["Sn", 0.8743, 0.1358, 0.0412], ["Ge", 0.6297, 0.8714, 0.0468], ["Sn", 0.8754, 0.6211, 0.0404], ["Ge", 0.0318, 0.2546, 0.0022], ["Ge", 0.2044, 0.0212, 0.9979], ["Ge", 0.0416, 0.7216, 0.0007], ["Ge", 0.2327, 0.5037, 0.0048], ["Ge", 0.5254, 0.2287, 0.9922], ["Ge", 0.722, 0.0149, 0.0027], ["Ge", 0.5469, 0.7385, 0.9963], ["Ge", 0.7267, 0.5099, 0.9957], ["O", 0.1243, 0.1092, 0.4536], ["O", 0.3756, 0.8232, 0.7372], ["Ti", 0.2627, 0.0541, 0.8969], ["Ti", 0.9049, 0.3878, 0.9212], ["O", 0.0011, 0.0527, 0.738], ["O", 0.81, 0.7963, 0.7405], ["O", 0.524, 0.1648, 0.8429], ["O", 0.9154, 0.4178, 0.6152], ["In", 0.4339, 0.7393, 0.5894], ["O", 0.8434, 0.5705, 0.5457], ["O", 0.5442, 0.5814, 0.5623], ["O", 0.5307, 0.9969, 0.7076], ["O", 0.7604, 0.3069, 0.5633], ["O", 0.4888, 0.1909, 0.7555], ["Ti", 0.1987, 0.7923, 0.7434], ["O", 0.7755, 0.6395, 0.6183], ["In", 0.4664, 0.8108, 0.8987], ["Ti", 0.69, 0.5942, 0.6602], ["O", 0.7433, 0.2697, 0.8256], ["In", 0.8559, 0.1419, 0.7598], ["O", 0.7834, 0.4436, 0.9517], ["O", 0.2184, 0.9666, 0.9457], ["Ti", 0.1732, 0.8182, 0.9235], ["Ti", 0.8092, 0.0503, 0.6549], ["Ti", 0.4989, 0.3933, 0.6599], ["O", 0.7325, 0.0662, 0.8053], ["O", 0.637, 0.887, 0.8805], ["O", 0.6858, 0.9548, 0.6409], ["Ti", 0.2223, 0.5025, 0.5816], ["O", 0.2798, 0.2787, 0.4764], ["O", 0.756, 0.2907, 0.4841], ["O", 0.2439, 0.7915, 0.4848], ["O", 0.5495, 0.6513, 0.8882], ["O", 0.7467, 0.7394, 0.8226], ["Ti", 0.8704, 0.7274, 0.7894], ["Ti", 0.5885, 0.1446, 0.7133], ["O", 0.2756, 0.678, 0.7831], ["In", 0.1098, 0.0781, 0.6852], ["O", 0.7009, 0.2327, 0.7444], ["O", 0.386, 0.0312, 0.6311], ["In", 0.4716, 0.1761, 0.6022], ["O", 0.0446, 0.7909, 0.9536], ["In", 0.2866, 0.3724, 0.9093], ["O", 0.41, 0.9964, 0.8944], ["O", 0.5187, 0.8328, 0.9576], ["O", 0.7688, 0.7803, 0.4915], ["O", 0.1315, 0.5039, 0.7864], ["O", 0.6391, 0.6186, 0.4582], ["O", 0.6403, 0.6259, 0.9766], ["Ti", 0.0596, 0.5173, 0.8428], ["O", 0.4497, 0.0166, 0.4859], ["In", 0.3254, 0.2615, 0.7356], ["O", 0.2764, 0.1091, 0.709], ["O", 0.9545, 0.4996, 0.8867], ["O", 0.3185, 0.1129, 0.5632], ["Ti", 0.2336, 0.7667, 0.8312], ["O", 0.3591, 0.4315, 0.7588], ["O", 0.685, 0.4131, 0.6484], ["O", 0.3097, 0.6181, 0.6048], ["O", 0.5878, 0.8186, 0.5765], ["Ti", 0.5318, 0.5167, 0.8568], ["O", 0.1463, 0.6455, 0.852], ["O", 0.7045, 0.4896, 0.7708], ["O", 0.8923, 0.9971, 0.8744], ["Ti", 0.45, 0.7421, 0.782], ["Ti", 0.5927, 0.2306, 0.803], ["O", 0.8317, 0.7797, 0.9078], ["O", 0.1267, 0.5248, 0.6368], ["O", 0.0528, 0.7369, 0.74], ["In", 0.3617, 0.9582, 0.6904], ["In", 0.8437, 0.4139, 0.5186], ["O", 0.4821, 0.3579, 0.6054], ["O", 0.608, 0.0819, 0.5771], ["O", 0.9463, 0.9636, 0.6669], ["In", 0.1913, 0.6966, 0.6487], ["O", 0.1488, 0.4402, 0.7163], ["Ti", 0.2759, 0.992, 0.5945], ["Ti", 0.6983, 0.9488, 0.5859], ["O", 0.5415, 0.38, 0.81], ["O", 0.7653, 0.0147, 0.5253], ["O", 0.2207, 0.3575, 0.6037], ["Ti", 0.057, 0.3746, 0.7572], ["In", 0.9849, 0.9069, 0.6045], ["In", 0.6751, 0.9072, 0.8201], ["O", 0.7494, 0.0388, 0.7113], ["O", 0.614, 0.104, 0.9793], ["O", 0.9425, 0.8549, 0.8027], ["O", 0.9458, 0.9387, 0.4704], ["O", 0.1553, 0.3901, 0.8651], ["O", 0.1051, 0.5941, 0.558], ["In", 0.9538, 0.5891, 0.6005], ["O", 0.1788, 0.8952, 0.7004], ["In", 0.7285, 0.6665, 0.8821], ["Ti", 0.8629, 0.8964, 0.5152], ["O", 0.7001, 0.4977, 0.8644], ["In", 0.7552, 0.393, 0.7175], ["O", 0.6238, 0.1375, 0.4566], ["O", 0.4164, 0.4473, 0.8792], ["In", 0.6607, 0.8717, 0.7153], ["Ti", 0.7825, 0.9267, 0.9077], ["Ti", 0.2454, 0.5345, 0.7497], ["Ti", 0.5421, 0.4847, 0.7654], ["In", 0.0941, 0.245, 0.8337], ["O", 0.0164, 0.8734, 0.5434], ["In", 0.7039, 0.6793, 0.5588], ["O", 0.2804, 0.4123, 0.9674], ["O", 0.9162, 0.3204, 0.7383], ["O", 0.9767, 0.4195, 0.479], ["O", 0.6168, 0.7344, 0.6796], ["O", 0.107, 0.6218, 0.458], ["Ti", 0.483, 0.4386, 0.5453], ["Ti", 0.7929, 0.3323, 0.6178], ["In", 0.9603, 0.8837, 0.7242], ["O", 0.5735, 0.8396, 0.775], ["Ti", 0.1823, 0.3755, 0.6567], ["O", 0.9529, 0.1351, 0.8172], ["Ti", 0.8166, 0.1492, 0.8571], ["O", 0.2553, 0.649, 0.7063], ["O", 0.1588, 0.263, 0.7717], ["O", 0.177, 0.8708, 0.7938], ["O", 0.139, 0.0062, 0.6207], ["O", 0.0084, 0.3391, 0.9584], ["In", 0.0377, 0.9729, 0.8335], ["O", 0.513, 0.5511, 0.6536], ["O", 0.5065, 0.2589, 0.5371], ["O", 0.2844, 0.1933, 0.9116], ["O", 0.3422, 0.3602, 0.677], ["O", 0.1325, 0.6059, 0.9852], ["O", 0.4961, 0.2613, 0.9419], ["O", 0.8097, 0.2078, 0.6527], ["O", 0.542, 0.2162, 0.6681], ["O", 0.5602, 0.4109, 0.7162], ["O", 0.1668, 0.0915, 0.8525], ["O", 0.8899, 0.2633, 0.8881], ["O", 0.2843, 0.8452, 0.5705], ["O", 0.521, 0.4468, 0.4913], ["In", 0.3752, 0.1655, 0.5076], ["O", 0.1607, 0.8764, 0.8725], ["O", 0.3016, 0.7435, 0.9194], ["O", 0.81, 0.8311, 0.5679], ["In", 0.5385, 0.1262, 0.9038], ["O", 0.848, 0.0286, 0.6005], ["O", 0.9811, 0.3788, 0.8126], ["In", 0.1508, 0.7583, 0.5346], ["O", 0.7125, 0.0976, 0.8943], ["O", 0.3901, 0.7959, 0.8355], ["In", 0.44, 0.6865, 0.688], ["O", 0.0339, 0.7428, 0.6241], ["O", 0.9251, 0.5916, 0.8124], ["O", 0.3588, 0.7997, 0.649], ["O", 0.5003, 0.5992, 0.8111], ["In", 0.8089, 0.4395, 0.8192], ["O", 0.3343, 0.4697, 0.5432], ["O", 0.4868, 0.6259, 0.7428], ["O", 0.7925, 0.5567, 0.6962], ["O", 0.1029, 0.2509, 0.6687], ["O", 0.7904, 0.9537, 0.9611], ["In", 0.6708, 0.1756, 0.5259], ["O", 0.1126, 0.1353, 0.9832]]}, "definitions": "The barrier for holes is the channel's valence edge less the insulator's, and that for electrons is the insulator's conduction edge less the channel's. By our own rule, the glass's valence edge passes over one filled level for every 20 anions, which in oxides usually puts it 0.2 to 0.7 eV under the highest, and with nitrogen can put it further. Its conduction edge passes over up to as many empty levels that are spread over fewer than ten atoms.", "notes_on_the_results": {"caveats": ["The channel has next to no gap in this calculation, and any that the real one has would lower the barrier for electrons."]}, "run_times": ["r²SCAN and HSE06 on the channel's crystal in our DFT code (8 atoms): 55 s on 16 vCPUs (Intel Xeon).", "melt, quench and vibrations of the glass with PET-MAD, 6 runs (110 atoms): 2,303 to 4,123 s each on 4 vCPUs (AMD EPYC).", "r²SCAN relaxation of the glass in our DFT code, 6 runs (110 atoms): 194 to 642 s each on 16 vCPUs (AMD EPYC).", "levels of the glass in our DFT code, once with HSE06 and twice with dielectric-dependent PBE0, 6 runs (110 atoms): 297 to 494 s each on 16 vCPUs (AMD EPYC).", "melt and quench of the insulator on the channel with PET-MAD, 10 runs (247 atoms): 1,132 to 3,773 s each on 16 vCPUs (AMD EPYC).", "r²SCAN relaxation of the stack in our DFT code, 10 runs (247 atoms): 368 to 1,317 s each on 16 vCPUs (AMD EPYC, Intel Xeon)."]}